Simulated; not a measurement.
{"formula": "CeMn(AsO4)2", "space_group": "I-4m2", "property": "effective masses", "method": {"name": "r²SCAN+U without spin–orbit coupling or phonons, as the bare bands' conductivity masses, averaged over each edge's carriers at 300 K", "program": "The DFT code and BoltzTraP2 26.3.1"}, "notes": ["A carrier's mass is the harmonic mean over directions.", "The distance to the next band is the least at one k-point, among the states within 0.1 eV of the edge.", "The masses are averaged over magnetic domains.", "The moments are held in their order, which a real crystal may have lost at 300 K. Another order, even of nearly the same energy, can halve or double a heavy mass.", "Values are capped at 50 mₑ. A heavier mass is only rough, and the interpolation's noise can make it far too light.", "These masses can depend strongly on the U, and with the same U two codes differed by a quarter in one of our tests. Real carriers in such a crystal may hop as small polarons, which are left out.", "The remaining notes are on the crystal's structure and ground state.", "In our tests on oxides of divalent Mn or Ni, the gap in r²SCAN with a U was mostly too narrow, by up to 1.8 eV.", "r²SCAN+U can choose the wrong magnetic order, or give one to a crystal that really has none."], "caution": "Some of these results are doubtful; see the notes after them.", "structure": {"cell": {"a": 7.011, "c": 6.321}, "sites": [["Ce", "2a", 0, 0, 0], ["Mn", "2c", 0, 0.5, 0.25], ["As", "2b", 0, 0, 0.5], ["As", "2d", 0, 0.5, 0.75], ["O", "8i", 0.1842, 0, 0.6742], ["O", "8i", 0.3168, 0, 0.0781]], "relaxed_in": "r²SCAN+U (U = 1 eV on Ce and 1.7 eV on Mn)", "starting_structure": "a calculated one from the Alexandria database"}, "values": {"electron_mass_mₑ": "over 50", "electron_masses_by_direction_mₑ": {"in the ab plane": "over 50", "along c": "over 50"}, "electron_density_of_states_mass_mₑ": "over 50", "distance_to_the_next_conduction_band_of_its_spin_eV": 0.0, "hole_mass_mₑ": 8.6, "hole_masses_by_direction_mₑ": {"in the ab plane": 7.1, "along c": 15}, "hole_density_of_states_mass_mₑ": 7.5, "effective_density_of_valence_states_at_300_K_per_cm3": 5.1e+20, "distance_to_the_next_valence_band_of_its_spin_eV": 0.24}, "ground_state": {"method": "r²SCAN+U", "program": "dft", "energy_above_hull_meV_per_atom": 22, "magnetic_order": "antiferromagnetic"}, "notes_on_the_results": {"notes": ["Electrons: 170 mₑ in the ab plane and 64 along c, with a harmonic mean of 110. Their density-of-states mass, with all bands and valleys, is 62 mₑ. At the edge's own wavevector, the next band of its spin lies 0.01 eV higher. Among the states within 0.1 eV of the edge, that vertical distance falls to zero.", "The gap of these bands, 1.59 eV, is well under HSE06's, 2.74, so their edges may be other states than the real ones, or have other shapes.", "The conduction band may be cerium's 4f, which r²SCAN misplaces.", "The magnetic cell is twice as large as the crystal's primitive cell. That folds the bands, so the next band can be the same one, brought from another wavevector."], "on_the_method": {"known_error": "We have no test on magnets or on bands as narrow as its electrons' and holes', whose masses depend strongly on the functional and the U, and whose real carriers often hop as small polarons."}}, "run_times": {"this_property": ["r²SCAN+U single point with band energies, 5 runs (24 atoms, 128 k-points, spin-polarised): from 53 s (bands at 40 k-points) to 8.6 min (bands at 320 k-points) on 16 vCPUs, summing to 20 min.", "BoltzTraP2, band interpolation and Boltzmann transport (24 atoms, 36 bands, 187 irreducible k-points): 14 s on 4 vCPUs (Intel Xeon).", "Together these used 5.5 vCPU-hours."]}}